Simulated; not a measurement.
{"formula": "SmCuPb", "space_group": "P6_3mc", "property": "Seebeck coefficient against doping and temperature", "of": {"carriers": "electrons"}, "method": {"name": "Boltzmann equation at a constant relaxation time, on HSE06's bands without spin–orbit coupling, as our own script fitted them to its levels and r²SCAN's", "program": "Our DFT code and BoltzTraP2 26.3.1", "known_error": "In our tests on five undoped semimetals at 300 K, it had the wrong sign in two, and missed the measured coefficients by 8 to 79 μV/K, while it gave another, Fe₂VAl, a false gap of about 1 eV. In later tests with our DFT code on ScAs and WSi₂, whose bands overlap by over 1 eV, it had the right signs, and missed their small coefficients by up to 7 μV/K. Our only test on a doped crystal whose bands overlap by over 0.1 eV in r²SCAN was Cu₃SbSe₄, which is really a semiconductor, and there it missed measured coefficients by up to 370 μV/K. Those tests were with spin–orbit coupling."}, "notes": ["Each mass is that of one parabolic band with as many electrons and the same conductivity or Seebeck coefficient. Those are of the electrons alone, and count the undoped crystal's own among them.", "The values without an axis are for grains of all orientations side by side.", "While one sign of carrier conducts, the coefficient depends on how the relaxation time changes with energy, and not on its length. The second set of values has scattering in proportion to the density of states, which in doped crystals missed measurements by more, nearly always falling short, and sometimes had the wrong sign. Among undoped semimetals it had the measured sign in CoSi, NbP, NbAs, TaAs and ScAs, but on r²SCAN's bands not in Fe₂VAl.", "Doping only moves the Fermi level in the static crystal's bands, which is crude at 10²¹ per cm³. Phonon drag and polarons are left out, and whether the crystal can be so doped or so heated isn't calculated.", "The remaining notes are on the crystal's structure and ground state.", "A real form can lie above another if it is made at high pressure or temperature. DFT can also misrank two forms, as r²SCAN puts rutile above anatase, and hcp Co above bcc.", "Sm is calculated as trivalent, with its 4f electrons held in the core, so their moment and levels are left out. Its PAW file is pslibrary's, regenerated with an added f projector that was set by agreement with VASP.", "The ground state's values with spin–orbit coupling are our DFT code's without it, plus the changes that VASP finds in r²SCAN, since our DFT code can't add it with our PAW files that hold 4f electrons in the core."], "caution": "Some of these results are doubtful; see the notes after them.", "values": {"net_doping_per_cm3": [1e+18, 1e+19, 1e+20, 1e+21], "seebeck_coefficient_microvolt_per_K": {"300 K": [-13, -13, -13, -14], "600 K": [-22, -22, -24, -27], "900 K": [-27, -27, -29, -37]}, "seebeck_coefficient_with_scattering_by_density_of_states_microvolt_per_K": {"300 K": [16, 16, 15, 16], "600 K": [44, 44, 41, 27], "900 K": [56, 56, 56, 43]}, "seebeck_coefficient_by_axis_microvolt_per_K": {"a": {"300 K": [-12, -12, -12, -11], "600 K": [-20, -20, -21, -21], "900 K": [-24, -24, -25, -28]}, "c": {"300 K": [-17, -17, -19, -28], "600 K": [-32, -32, -36, -53], "900 K": [-42, -42, -48, -70]}}, "conductivity_over_relaxation_time_1e18_per_ohm_m_s": {"300 K": [83, 83, 86, 110], "600 K": [83, 83, 86, 110], "900 K": [84, 84, 86, 110]}, "conductivity_over_relaxation_time_by_axis_1e18_per_ohm_m_s": {"a": {"300 K": [100, 110, 110, 140], "600 K": [100, 100, 110, 130], "900 K": [100, 110, 110, 130]}, "c": {"300 K": [38, 38, 40, 62], "600 K": [39, 40, 41, 63], "900 K": [42, 42, 43, 65]}}, "undoped_seebeck_coefficient_microvolt_per_K": {"300 K": -13, "600 K": -22, "900 K": -27}, "undoped_seebeck_coefficient_with_scattering_by_density_of_states_microvolt_per_K": {"300 K": 16, "600 K": 44, "900 K": 55}, "undoped_seebeck_coefficient_by_axis_microvolt_per_K": {"a": {"300 K": -12, "600 K": -20, "900 K": -24}, "c": {"300 K": -17, "600 K": -32, "900 K": -42}}, "undoped_conductivity_over_relaxation_time_1e18_per_ohm_m_s": {"300 K": 82, "600 K": 83, "900 K": 84}, "undoped_conductivity_over_relaxation_time_by_axis_1e18_per_ohm_m_s": {"a": {"300 K": 100, "600 K": 100, "900 K": 100}, "c": {"300 K": 38, "600 K": 39, "900 K": 42}}, "undoped_carriers_of_each_sign_per_cm3": {"300 K": 3.6e+20, "600 K": 3.8e+20, "900 K": 4.2e+20}, "fermi_level_above_the_conduction_band_bottom_eV": {"300 K": [0.17, 0.17, 0.19, 0.33], "600 K": [0.15, 0.15, 0.17, 0.31], "900 K": [0.13, 0.13, 0.15, 0.3]}, "conductivity_mass_in_electron_masses": {"300 K": [0.34, 0.34, 0.36, 0.48], "600 K": [0.37, 0.37, 0.39, 0.5], "900 K": [0.42, 0.42, 0.43, 0.53]}, "seebeck_mass_in_electron_masses": {"300 K": [0.98, 0.98, 0.99, 1.1], "600 K": [1.0, 1.0, 1.0, 1.2], "900 K": [1.1, 1.1, 1.1, 1.2]}, "highest_power_factor_over_relaxation_time_1e10_W_per_m_K2_s": {"300 K": 2.3, "600 K": 8.2, "900 K": 15}, "doping_at_that_power_factor_per_cm3": {"300 K": 1e+21, "600 K": 1e+21, "900 K": 1e+21}, "seebeck_coefficient_at_that_power_factor_microvolt_per_K": {"300 K": -14, "600 K": -27, "900 K": -37}, "overlap_of_these_bands_eV": 0.96}, "structure": {"cell": {"a": 4.624, "c": 7.539}, "sites": [["Sm", "2a", 0, 0, 0], ["Cu", "2b", "1/3", "2/3", 0.1762], ["Pb", "2b", "1/3", "2/3", 0.7695]], "relaxed_in": "r²SCAN", "starting_structure": "a calculated one from the Materials Project"}, "ground_state": {"method": "r²SCAN", "program": "our DFT code", "energy_above_hull_meV_per_atom": 26, "magnetic_order_without_4f_moments": "none"}, "notes_on_the_results": {"notes": ["The bands are r²SCAN's, corrected by a fit to HSE06's own levels at 58 k-points. Near the edges the fit misses a point that is left out of it by about 4 meV, on average.", "The bands have an overlap of 0.96 eV, against an overlap of 0.81 eV in r²SCAN. A narrow gap or an overlap can change much with the method, and these results with it. The 4f electrons of Sm are held in the core. That leaves out their moments, which would scatter the carriers, and their levels, which may lie in the gap and trap them.", "Within 0.3 eV of their bottom, the conduction bands have minima at M (3 valleys). Valleys with a barrier of under 15 meV between them count as one.", "These bands leave out spin–orbit coupling, which our DFT code can't give with the PAW files that we made to hold 4f in the core. It would change the coefficient wherever it splits or moves a band's edge. In VASP's r²SCAN, the bands have an overlap of 0.83 eV with it, and an overlap of 0.80 eV without.", "BoltzTraP2 interpolated the bands from 670 k-points that symmetry leaves distinct, and misses further points in and around the overlap by about 3 meV.", "If the real crystal has a gap, even HSE06 may leave it too narrow or closed, since the structure was relaxed without one, which can move the bonds that set it.", "The undoped crystal's own electrons and holes change the coefficient by 10 μV/K or more up to 10²¹ per cm³ at 300 K, up to 10²¹ at 600 K and up to 10²¹ at 900 K, and the second set's often at heavier doping and lower temperature too. Those values hang on the overlap, and on giving electrons and holes the same relaxation time.", "The undoped values hang on the overlap, and the coefficient above all on the assumption that electrons and holes have the same relaxation time. At 300, 600 and 900 K the two sets disagree even in its sign, so the bands alone don't settle it.", "The highest power factor is sought among the dopings of 10¹⁷ to 10²¹ per cm³ that give the coefficient the carriers' own sign, and leave the Fermi level within 0.5 eV of the overlap. At 300, 600 and 900 K it is still rising at one of those limits. At 300, 600 and 900 K its coefficient is under 100 μV/K in size, so the carriers' own conduction of heat would leave a poor thermoelectric.", "The remaining notes are on the crystal's structure and ground state.", "The crystal lies 26 meV per atom above another structure of this formula, one from OQMD in space group F-43m."]}, "run_times": {"this_property": ["Our DFT code, r²SCAN single point with band energies, 5 runs (6 atoms, 486 k-points): from 10 s (bands at 30 k-points) to 28 s (bands at 182 k-points) on 4 vCPUs (AMD EPYC), summing to 79 s.", "Our DFT code, r²SCAN single point with band energies, 2 runs (6 atoms, 486 k-points, bands at 248 k-points): 10 s each on 16 vCPUs (AMD EPYC).", "Gaussian-process model of a hybrid's correction to the bands, 3 runs: 2 s each on 4 vCPUs (Intel Xeon), summing to 6 s.", "Our DFT code, HSE06 single point with band energies, 2 runs (6 atoms, 75 k-points, light settings): 2.6 min (bands at 20 k-points) and 3.5 min (bands at 28 k-points) on 16 vCPUs (AMD EPYC).", "BoltzTraP2, band interpolation and Boltzmann transport (6 atoms, 11 bands, 670 irreducible k-points): 42 s on 4 vCPUs (Intel Xeon).", "BoltzTraP2, band interpolation and search for valleys (6 atoms, 11 bands, 670 irreducible k-points): 33 s on 4 vCPUs (Intel Xeon).", "Together these used 1.9 vCPU-hours."]}}